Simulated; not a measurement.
{"formula": "C16H16Cl2N4", "space_group": "P-1", "property": "refractive index and optical absorption", "method": {"name": "r²SCAN+rVV10 by independent particles, moved to HSE06's gap, without excitons, local fields, phonons or spin–orbit coupling", "program": "dft", "known_error": "In our tests on three crystals of molecules or rare-gas atoms the refractive index was 6 to 9% too high, partly because their relaxed cells are denser than the measured ones."}, "notes": ["Local fields, which are strong in a molecule or a molecular ion, would lower the index most along its bonds, and can halve the birefringence.", "The onsets rest on HSE06's gap, which is too narrow in such crystals, and leave out excitons, which lower a real edge and so take back much of that error, or reverse it. In our two tests, that gap lay 0.3 and 0.4 eV above the measured edge of absorption.", "Coordinates of k are in the reciprocal axes of the conventional cell.", "The remaining notes are on the crystal's structure and ground state.", "In a crystal of molecules, the gap in r²SCAN+rVV10 was typically 35 to 45% narrower than by G₀W₀ in our tests."], "caution": "Some of these results are doubtful; see the notes after them.", "structure": {"cell": {"a": 7.855, "b": 9.768, "c": 11.427, "alpha": 92.73, "beta": 101.86, "gamma": 113.54}, "sites": [["C", "2i", 0.0259, 0.283, 0.1997], ["C", "2i", 0.0217, 0.0447, 0.2726], ["C", "2i", 0.028, 0.8221, 0.7059], ["C", "2i", 0.0809, 0.2659, 0.4195], ["C", "2i", 0.2531, 0.4728, 0.9715], ["C", "2i", 0.2715, 0.5114, 0.8581], ["C", "2i", 0.2974, 0.8738, 0.4647], ["C", "2i", 0.317, 0.7978, 0.6712], ["C", "2i", 0.3556, 0.5811, 0.0725], ["C", "2i", 0.3348, 0.8461, 0.357], ["C", "2i", 0.3899, 0.6568, 0.8411], ["C", "2i", 0.3903, 0.6982, 0.7193], ["C", "2i", 0.4186, 0.6956, 0.5371], ["C", "2i", 0.4777, 0.7259, 0.0608], ["C", "2i", 0.4495, 0.6733, 0.4222], ["C", "2i", 0.4937, 0.7609, 0.9463], ["H", "2i", -0.0054, 0.6148, 0.7814], ["H", "2i", 0.0226, 0.0336, 0.663], ["H", "2i", 0.0363, 0.3547, 0.4413], ["H", "2i", 0.0508, 0.0174, 0.8185], ["H", "2i", 0.0635, 0.1927, 0.4895], ["H", "2i", 0.0607, 0.7737, 0.8909], ["H", "2i", 0.1769, 0.3163, 0.2013], ["H", "2i", 0.1759, 0.0852, 0.2824], ["H", "2i", 0.1582, 0.3593, 0.9795], ["H", "2i", 0.2325, 0.3204, 0.4212], ["H", "2i", 0.2418, 0.9543, 0.486], ["H", "2i", 0.3107, 0.9344, 0.8027], ["H", "2i", 0.3052, 0.9059, 0.2836], ["H", "2i", 0.3424, 0.5553, 0.162], ["H", "2i", 0.4418, 0.1916, 0.8591], ["H", "2i", 0.493, 0.4078, 0.5962], ["N", "2i", 0.2394, 0.8877, 0.7159], ["N", "2i", 0.3377, 0.7962, 0.5547], ["N", "2i", 0.4089, 0.7462, 0.3344], ["N", "2i", 0.4529, 0.6367, 0.6374], ["Cl", "2i", 0.134, 0.3754, 0.7337], ["Cl", "2i", 0.3472, 0.0574, 0.0656]], "relaxed_in": "r²SCAN+rVV10", "starting_structure": "a measured one from the Crystallography Open Database"}, "values": {"refractive_index_at_long_wavelengths": 1.78, "electronic_permittivity": 3.16, "refractive_index_at_589_nm": 1.83, "refractive_index_at_589_nm_by_polarisation": {"nearly perpendicular to the bc plane": 1.66, "at 15° from b": 1.81, "at 9° from c": 2.02}, "birefringence_at_long_wavelengths": 0.299, "birefringence_at_589_nm": 0.36, "abbe_number": 17, "onset_of_direct_absorption_at_1_per_μm_eV": 3.68, "onset_above_band_gap_eV": 0.0, "onset_of_direct_absorption_at_10_per_μm_eV": 3.72, "direct_absorption_at_589_nm_per_μm": 0, "efficiency_of_an_ideal_solar_cell_0.5_μm_thick_by_direct_absorption_percent": 0.6}, "ground_state": {"method": "r²SCAN+rVV10", "program": "dft", "energy_above_hull_meV_per_atom": 271, "magnetic_order": "none"}, "notes_on_the_results": {"notes": ["Every transition is moved up by 0.77 eV, which makes the least direct gap 3.68 eV, as in HSE06. That is also its band gap.", "The transition across r²SCAN+rVV10's least direct gap, at the zone-boundary point k = (0, 0, 0.5), is weak: its Kane energy 2|p|²/m is 0.62 eV, as a mean over polarisations. The first transition at that point whose mean Kane energy is 1 eV or more lies 1.40 eV higher. But absorption is strong just above that gap, so the transition across the least direct gap doesn't describe the edge.", "Some polarisation reaches 1 per μm at 3.68 eV, but from 4.10 to 4.36 eV none does, and only at 4.48 eV do they all. The first polarisation lies at 35° from c and the last at 45° from a, 35° apart. In between, the strongest absorption falls back to 0.00 per μm, at 4.20 eV.", "Up to 11 eV, the mean ε₂, smoothed by 0.1 eV, has peaks of 1.8 at 3.9 eV, 3.5 at 5.4 eV, 2.8 at 6.2 eV and 0.88 at 7.4 eV.", "A weaker band lies below the main absorption, and the onset at 1 per μm may be either's.", "The remaining notes are on the crystal's structure and ground state.", "Its volume ends 7% smaller than in the measured structure from which it began. The calculation leaves out thermal and zero-point expansion."]}, "run_times": {"this_property": ["HSE06 single point with band energies (76 atoms, 12 k-points, bands at 6 k-points): 58 s on 32 vCPUs (Intel Xeon).", "r²SCAN+rVV10 single point with independent-particle optics (76 atoms, 24 k-points, 300 bands, k·p interpolation between the k-points): 49 s on 16 vCPUs (AMD EPYC).", "r²SCAN+rVV10 single point with independent-particle optics (76 atoms, 24 k-points, 1 k-point for the optics, 107 empty bands): 56 s on 16 vCPUs (Intel Xeon).", "Together these used 59 vCPU-minutes."]}}